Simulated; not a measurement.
{"formula": "Sc4MgAgAl2", "space_group": "R-3m", "property": "Bader charges", "method": {"name": "r²SCAN, with Bader's analysis of the density", "program": "our DFT code", "known_error": "In our tests on over 100 crystals, our DFT code's and VASP's mean charges of an element differed by 0.01 e in the median, and by about 0.3 e at most, in perchlorates, where our DFT code's match a calculation with all the electrons."}, "notes": ["Sites are numbered by element in the order of the structure's list, and are given only where an element's atoms differ by 0.05 e or more.", "A Bader charge is not an oxidation state: in a salt it's usually smaller, and in an alloy it also counts how the atoms share the space.", "Our own script averages the atoms' charges, and gives any maximum of the density on a bond between two like atoms of a non-metal or metalloid to those atoms.", "Electrons between the atoms, as in an electride, count as an atom's unless the density has a maximum there."], "values": {"mean_charges_e": {"Sc": 1.34, "Mg": 1.2, "Ag": -1.63, "Al": -2.46}, "charges_of_unlike_sites_e": {"Sc1": 1.41, "Sc2": 1.27}, "mean_basin_volumes_Å3": {"Sc": 13.3, "Mg": 8.8, "Ag": 28.1, "Al": 36.4}}, "structure": {"cell": {"a": 4.863, "c": 23.875}, "sites": [["Sc", "6c", 0, 0, 0.1283], ["Sc", "6c", 0, 0, 0.3788], ["Mg", "3a", 0, 0, 0], ["Ag", "3b", 0, 0, 0.5], ["Al", "6c", 0, 0, 0.2542]], "relaxed_in": "r²SCAN", "starting_structure": "a calculated one from the Alexandria database"}, "ground_state": {"method": "r²SCAN", "program": "our DFT code", "energy_above_hull_meV_per_atom": 6, "magnetic_order": "none"}, "run_times": {"this_property": ["Our DFT code, r²SCAN single point with Bader charges (8 atoms, 500 k-points): 17 s on 4 vCPUs (AMD EPYC)."]}}